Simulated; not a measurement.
{"formula": "LuNbO4", "space_group": "I4_1/a", "property": "point defect", "of": {"defect": "interstitial Nb"}, "method": {"name": "HSE06 supercell at one k-point, with the atoms held where r²SCAN left them after a search in PBEsol, and corrected for its size", "program": "VASP 6.6.1, with our DFT code for the band gap and the permittivities, and pydefect 0.10.1 for the correction"}, "notes": ["Charges from +5 to −1 were calculated, in a supercell of 60 atoms whose images lie 9.8 Å apart. There, at one mean-value k-point, away from Γ, VASP relaxed 19 defect structures with PBEsol, and then, with r²SCAN, the best at each charge that the defect held. A relaxation stops, often at its first step in the second functional, once it is predicted to gain under 4 meV more in the first or 8 meV in the second, and that gain is counted. One that runs out of steps may have up to 50 meV left. The size correction (after Kumagai and Oba) uses a static permittivity of 15 to 23 by axis.", "Each charge's spin was chosen at a k-point that splits degenerate levels, and in PBEsol unless another came close there, so a higher one may be the true one. Only its likeliest places were calculated, so a lower one may have been missed. Only the nearest neighbours are listed, so longer bonds may be left out.", "The remaining notes are on the crystal's structure and ground state.", "In a wide-gap oxide of Ti, V, Nb, Ta, Mo or W, the gap in r²SCAN is typically 0 to 15% below the measured edge of absorption, by our tests."], "caution": "Some of these results are doubtful; see the notes after them.", "values": {"host_band_gap_eV": 5.35, "stable_charges": [5, 4, 3, 2, 1, 0, -1], "transition_levels": [{"charges": "+5/+4", "above_valence_band_eV": 2.98, "below_conduction_band_eV": 2.37}, {"charges": "+4/+3", "above_valence_band_eV": 3.14, "below_conduction_band_eV": 2.21}, {"charges": "+3/+2", "above_valence_band_eV": 3.21, "below_conduction_band_eV": 2.14}, {"charges": "+2/+1", "above_valence_band_eV": 3.34, "below_conduction_band_eV": 2.01}, {"charges": "+1/0", "above_valence_band_eV": 4.16, "below_conduction_band_eV": 1.19}, {"charges": "0/-1", "above_valence_band_eV": 4.5, "below_conduction_band_eV": 0.85}]}, "structure": {"origin_choice": 2, "cell": {"a": 5.134, "c": 10.816}, "sites": [["Lu", "4a", 0, 0.25, 0.125], ["Nb", "4b", 0, 0.25, 0.625], ["O", "16f", 0.1828, 0.0024, 0.2845]], "relaxed_in": "r²SCAN", "starting_structure": "a guess, made by putting other elements into another crystal's structure, and relaxing or resizing it with learned potentials"}, "ground_state": {"method": "r²SCAN", "program": "our DFT code", "energy_above_hull_meV_per_atom": 0, "magnetic_order": "none"}, "notes_on_the_results": {"notes": ["VASP then ran HSE06 on seven of the defect's structures and on the perfect cell, with the atoms held. Those are the states that were stable in r²SCAN or might become so, with any other spin that lay lowest in PBEsol but that neither of the two could hold, and the hybrid hasn't tested any other charge. The valence-band top is the perfect cell's highest level, moved by r²SCAN's step from its k-point to the true top, and the gap of 5.4 eV is HSE06's by our DFT code.", "As the Fermi level rises through the gap, the defect's charge goes from +5 to +4, then +3, then +2, then +1, then 0, then −1. (+5/+4) lies 2.98 eV above the valence-band top and 2.37 eV below the conduction-band bottom. (+4/+3) lies 3.14 eV above the valence-band top and 2.21 eV below the conduction-band bottom. (+3/+2) lies 3.21 eV above the valence-band top and 2.14 eV below the conduction-band bottom. (+2/+1) lies 3.34 eV above the valence-band top and 2.01 eV below the conduction-band bottom. (+1/0) lies 4.16 eV above the valence-band top and 1.19 eV below the conduction-band bottom. (0/−1) lies 4.50 eV above the valence-band top and 0.85 eV below the conduction-band bottom.", "Counting from the valence-band top, the study from r²SCAN's energies, in the same gap, has (+5/+4) at 2.93 eV; (+4/+3) at 3.14 eV; (+3/+2) at 3.21 eV; (+2/+1) at 3.28 eV; (+1/0) at 4.06 eV; (0/−1) at 4.48 eV.", "At a charge of +3, it has 5 O at 1.91 to 2.21 Å, and one Nb atom has moved 1.2 Å away from it. At a charge of +2, with one unpaired electron and 81% of the atoms' spin on two Nb, it has 6 O at 2.01 to 2.15 Å. At a charge of +4, with one unpaired electron and 83% of the atoms' spin on two Nb, it has 6 O at 1.89 to 2.26 Å, and one Nb atom has moved 1.3 Å away from it. At a charge of +1, it has 6 O at 2.04 to 2.23 Å. At a charge of +5, it has 6 O at 1.86 to 2.13 Å, and one Nb atom has moved 1.4 Å away from it.", "Where Nb has a partly filled d or f shell, its levels are less sure, since its structures and spins come from semilocal functionals, and a hybrid too can misplace such a shell. At a charge of +5 the correction for the cell's size is 2.8 eV. It takes the charge as a point, and hasn't been tested here at so high a charge, so what rests on that state is less sure than usual.", "The charges +4, +3 and +2 are stable by 0.08 eV at most, which is within this method's error, so they may not all be stable. In such a compound of Nb, HSE06's gap may be too wide as well as too narrow, and the levels' depths err with it.", "Another form of this crystal is 2 meV per atom lower, so this one may be unstable to a distortion that this supercell can't hold."], "on_the_method": {"known_error": "This sort of defect wasn't checked systematically, but donors' levels deeper than 0.1 eV were 0.3 eV from measured ones on average, and anion vacancies' 0.5 eV."}}, "run_times": {"this_property": ["Our DFT code, r²SCAN single point (12 atoms, 75 k-points): 7 s on 4 vCPUs (AMD EPYC).", "Our DFT code, HSE06 single point with band energies (12 atoms, 32 k-points, bands at 2 k-points): 26 s on 16 vCPUs (AMD EPYC).", "Our DFT code, r²SCAN single point with band energies (12 atoms, 128 k-points, bands at 4 k-points): 8 s on 4 vCPUs (AMD EPYC).", "Our DFT code, r²SCAN DFPT Γ-point phonons, permittivity and Born charges with their ground state (12 atoms, 75 k-points, further k-points of its own for the field's response): 24 s on 16 vCPUs (AMD EPYC).", "pydefect, finite-size charge corrections, 29 runs: 2 to 3 s each on 4 vCPUs (AMD EPYC), summing to 76 s.", "Its runs, timed or not, include those on the perfect crystal, and the semilocal search for the defect's structures."]}}